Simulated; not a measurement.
{"formula": "CaPu2B10O19", "space_group": "C2", "property": "relaxed structure and formation energy", "method": {"name": "r²SCAN", "program": "dft", "known_error": "On compounds of Pa to Cm in our tests, with or without rVV10, it missed over 50 measured formation enthalpies by 0.07 to 0.08 eV per atom and 147 volumes by 2.2% on average."}, "notes": ["A learned potential took the relaxation's first steps, and DFT finished it. No distortion of lower symmetry was looked for, except any that an order of spins or orbitals brings, so the crystal may be unstable against one.", "The values with spin–orbit coupling rest on a further run, with no atom moved and the spins started along c. All the others leave it out. With Pa to Cm we haven't tested the coupling's effect on the formation energy against measurement, and it can differ much between functionals and between programs.", "The hull is built from a list of measured and predicted phases of these elements, in the same method. Most of those were relaxed by a learned potential and then loosely by DFT, which in a few left the potential's cell as it was.", "In our tests the cohesive energies of Th to Cm missed by up to 1 eV per atom.", "The density takes Pu's mass number as 244.", "A label such as B1 counts that element's sites, in the structure's order.", "Our list of phases has no other structure of this formula, so none was compared.", "A partly filled 5f shell has several states in r²SCAN, and a calculation can end in one that is up to 0.1 eV per atom above the lowest, with another gap and another ranking of the magnetic orders.", "The moments on plutonium are the spins alone, without the orbital moment, which opposes the spin and is usually as large or larger. The real moments on plutonium, and their order, may be quite different, or they may vanish. With five 5f electrons plutonium's real moment is about 1 μB at most, and with six it is zero, so a larger spin here doesn't mean a larger real moment.", "Plutonium has no stable isotope, so this crystal is radioactive.", "With spin–orbit coupling a gap in r²SCAN is usually too narrow, so it needn't be nearer the real one than the gap without.", "r²SCAN can choose the wrong magnetic order, or give one to a crystal that really has none."], "caution": "Some of these results are doubtful; see the notes after them.", "structure": {"cell": {"a": 10.93, "b": 6.527, "c": 9.064, "beta": 91.56}, "sites": [["Ca", "2a", 0, 0.0065, 0], ["Pu", "4c", 0.16, 0.1974, 0.6431], ["B", "4c", 0.0411, 0.5139, 0.3408], ["B", "4c", 0.0693, 0.8838, 0.3742], ["B", "4c", 0.113, 0.7536, 0.7711], ["B", "4c", 0.1754, 0.2049, 0.2931], ["B", "4c", 0.2327, 0.2126, 0.0275], ["O", "2b", 0, 0.9574, 0.5], ["O", "4c", 0.0126, 0.9001, 0.755], ["O", "4c", 0.0721, 0.3124, 0.3706], ["O", "4c", 0.0711, 0.5444, 0.7213], ["O", "4c", 0.1152, 0.6686, 0.3881], ["O", "4c", 0.1453, 0.1938, 0.1362], ["O", "4c", 0.147, 0.7445, 0.9288], ["O", "4c", 0.182, 0.0024, 0.3634], ["O", "4c", 0.1923, 0.1903, 0.8875], ["O", "4c", 0.2139, 0.8211, 0.6813]], "relaxed_in": "r²SCAN", "before_relaxation": {"source": "a guess, made by putting other elements into another crystal's structure, and relaxing or resizing it with learned potentials", "space_group": "C2", "cell": {"a": 10.964, "b": 6.544, "c": 9.055, "beta": 91.63}, "sites": [["Ca", "2a", 0, 0, 0], ["Pu", "4c", 0.1612, 0.1906, 0.6426], ["B", "4c", 0.0384, 0.5142, 0.34], ["B", "4c", 0.0689, 0.8835, 0.3737], ["B", "4c", 0.116, 0.7541, 0.7686], ["B", "4c", 0.1722, 0.2058, 0.2931], ["B", "4c", 0.2317, 0.2112, 0.0269], ["O", "2b", 0, 0.9519, 0.5], ["O", "4c", 0.0159, 0.902, 0.7534], ["O", "4c", 0.0679, 0.3118, 0.3674], ["O", "4c", 0.076, 0.5472, 0.7145], ["O", "4c", 0.1159, 0.6677, 0.3809], ["O", "4c", 0.1447, 0.1885, 0.1348], ["O", "4c", 0.1489, 0.7434, 0.9277], ["O", "4c", 0.1804, 0.006, 0.3668], ["O", "4c", 0.1925, 0.1908, 0.8856], ["O", "4c", 0.218, 0.8261, 0.6816]]}}, "values": {"formation_energy_eV_per_atom": -2.855, "energy_above_hull_meV_per_atom": 0, "cohesive_energy_eV_per_atom": 6.74, "band_gap_eV": 0.98, "gap_is_direct": true, "least_direct_gap_eV": 0.98, "density_g_per_cm3": 4.83, "volume_Å3_per_atom": 10.1, "magnetic_order": "ferromagnetic", "kind_of_order_is_decided_in_this_method": false, "net_moment_μB_per_formula_unit": 10.0, "formation_energy_with_spin_orbit_eV_per_atom": -2.847, "band_gap_with_spin_orbit_eV": 0.82, "dimensions_of_bonding": 3, "is_polar": true, "nearest_neighbours_Å": {"B–O": 1.34, "Pu–O": 2.23, "Ca–O": 2.33}, "neighbours": {"Ca": "8 O (4 at 2.33, 2 at 2.45 and 2 at 2.65 Å)", "Pu": "10 O at 2.23 to 2.85 Å [1 more O at 3.38 Å]", "B1 and B5": "3 O at 1.34 to 1.40 Å", "B2, B3 and B4": "4 O at 1.44 to 1.52 Å", "O1, O3 and O8": "2 B at 1.38 to 1.52 Å (118 to 142° apart) and 2 Pu at 2.64 to 2.85 Å", "O2": "2 B at 1.46 Å (118° apart), 1 Ca at 2.33 Å and 1 Pu at 2.73 Å", "O4, O5 and O10": "2 B at 1.35 to 1.50 Å (113 to 122° apart) and 1 Pu at 2.49 to 2.57 Å", "O6 and O7": "2 B at 1.38 to 1.47 Å (120 to 123° apart) and 1 Ca at 2.33 to 2.45 Å", "O9": "1 B at 1.34 Å, 1 Pu at 2.23 Å and 1 Ca at 2.65 Å"}, "shortest_distances_of_other_pairs_Å": {"Ca–B": 2.88, "Pu–B": 3.02, "Ca–Pu": 3.92}, "lowest_mixture_of_other_formulas": [{"formula": "PuB3O6", "space_group": "P2_1/c", "share_of_atoms": 0.625, "formation_energy_eV_per_atom": -2.868, "structure_is_by_analogy": true}, {"formula": "CaB4O7", "space_group": "P2_1/c", "share_of_atoms": 0.375, "formation_energy_eV_per_atom": -2.802, "structure_is_from": "the Materials Project"}], "energy_above_that_mixture_meV_per_atom": -12}, "notes_on_the_results": {"notes": ["The lowest orders that were compared lie within 1 meV per magnetic atom of each other, so in this method the crystal would order only below about 10 K, if at all, unless other pairs of spins couple more strongly.", "Through its 8 O, Ca shares edges with 2 Pu and 4 B, and corners with 6 B. Through its 10 O, Pu shares a face with 1 Pu, edges with 1 Ca and 6 B, and corners with 2 Pu and 7 B. Through its 3 to 4 O, each B shares edges with 0 to 1 Ca and 0 to 3 Pu, and corners with 0 to 1 Ca, 0 to 3 Pu and 2 to 4 B (B–O–B 113 to 142°).", "The formation energy is relative to fcc Ca, distorted δ-Pu (not its usual form, antiferromagnetic in r²SCAN, unlike the real metal), α-rhombohedral B and O₂ molecules.", "The relaxed crystal is itself among the listed phases, one built by analogy with a form of CaPr₂B₁₀O₁₉.", "The magnetic order is undecided, since the lowest states are too close to rank with confidence.", "The band gap is direct, at the zone-boundary point k = (0, 0, 0.5). Both edges of the gap belong to the majority spin. The conduction bands are as low at Γ, to within 0.01 eV. r²SCAN puts the filled 5f levels of plutonium too high and the empty ones too low, so the real gap may be much wider than r²SCAN's, as it was by 1.5 to 2 eV in our tests of three dioxides. Here k is in the reciprocal axes of the conventional cell."]}, "run_times": {"relaxation_and_ground_state": ["The learned potential PET-OMat, first guess at the structure, which DFT may not use (32 atoms): 10 s on 4 vCPUs (Intel Xeon).", "r²SCAN single point, 15 runs (spin-polarised): from 31 s (32 atoms, 64 k-points, light settings) to 3.8 min (64 atoms, 60 k-points) on 16 vCPUs (AMD EPYC), summing to 21 min.", "r²SCAN relaxation, 2 runs (32 atoms, spin-polarised): 73 s (64 k-points, 2 steps) and 2.3 min (36 k-points, 9 steps) on 16 vCPUs (AMD EPYC).", "r²SCAN single point with band energies, 3 runs (32 atoms, spin-polarised): from 41 s (48 k-points, bands at 16 k-points) to 2.6 min (120 k-points, bands at 125 k-points) on 16 vCPUs (AMD EPYC), summing to 4.6 min.", "r²SCAN+SOC single point with band energies, 2 runs (32 atoms, 48 k-points): 4.8 min (bands at 16 k-points) and 18 min (with a search for the band edges over many further k-points) on 16 vCPUs (AMD EPYC).", "Together these used 14 vCPU-hours."]}}